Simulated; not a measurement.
{"material": "amorphous Al₀.₇Ga₀.₃O₁.₀₉N₀.₂₇ on InAs", "family": "amorphous insulators on silicon, germanium and other cubic channels", "design": {"channel": "InAs", "host": "Al", "guest": "Ga", "share": 0.3, "nitrogen": 0.2}, "what": "one periodic stack of amorphous Al₀.₇Ga₀.₃O₁.₀₉N₀.₂₇ and InAs(001), with two interfaces", "formula": "Al56Ga24In48As40N24O96", "method": "A stack is periodic, with two abrupt interfaces on InAs(001), and has no native oxide, interlayer, hydrogen or fixed charge. Both of the channel's faces end in In. The insulator has just enough extra anions to take the electrons of the faces' cut bonds. The insulator was melted and quenched between the faces by the learned potential PET-MAD, with every mass set to 25 u, under restraints that keep the channel whole, its back bonds free of anions, the anions apart and the film unpolarised. Then r²SCAN relaxed it for up to about eight steps at one k-point, with the channel's inner planes held, and lined up the two sides by the potentials at their atoms. The insulator's edges are medians over 6 cells of the glass alone, which PET-MAD quenched and r²SCAN relaxed. They are from PBE0 with 1/ε∞ of exact exchange, in one snapshot of PET-MAD's zero-point and 300 K vibrations. The channel's edges are HSE06's at r²SCAN's lattice, with the valence edge raised as spin–orbit coupling raises r²SCAN's. The code is our DFT code, but for the channel's lattice and spin–orbit shift and the glass's ε∞, which are VASP's.", "check_against_measurements": {"summary": "This method failed its check, against internal photoemission from one group on 12 channels and photoemission from seven groups on silicon. Between channels, a change in the insulator's conduction edge over the channel's valence edge was 0.68 eV off (root mean square), where 0.5 was allowed and predicting no change gives 0.70. A change of insulator was 0.69 eV off for electrons, against 0.64, and 0.87 for holes, against 0.92. Without silica, both were about twice as far off as predicting no change. Against internal photoemission, the conduction edges of insulators other than silica lay 0.5 eV too low on silicon, on average, and 0.5 eV too high on germanium. Barriers for holes were 0.7 eV too high on average, and Al₂O₃'s and HfO₂'s on silicon 0.9 to 2.3 eV too high. Nine of the alloy channels weren't compared, SiGe among them. The channel's gap, which the barrier for electrons subtracts, is unchecked, as are the density, the permittivity and the bonds.", "properties": {}}, "caveats": ["The potential feels no long-range field, and it sets where the ions near the interface end up, and so the interface's dipole. Melting eight pairs again in r²SCAN moved their mean barriers by up to 0.7 eV, and the standard errors leave that out.", "A stack has a gap if r²SCAN gives it over 0.3 eV at its one k-point. The others are averaged in, and the mean is unsound if they are the majority.", "By our own rule, a cell is partly crystallised if its cations' strongest Bragg peak is over half a perfect crystal's. Glassy ones have 0.15 to 0.4 of it, and some lie between.", "The hybrid's gaps of these glasses can miss those of real films by about 2 eV either way. Silica's is 9.9 eV against a measured 8.9 (Afanas'ev and Stesmans, 2000)."], "against_photoemission": "This very pair wasn't compared. In the check's Al₂O₃ on InAs, the insulator's conduction edge over the channel's valence edge is 0.26 eV above one group's measured value, and the barrier for holes is 0.80 eV above what follows from that group's gap of the insulator. Nitrogen moves the valence edge, and this design may miss by another amount.", "this_stack": {"electron_barrier_ev": 2.201, "hole_barrier_ev": 2.495, "r2scan_gap_at_one_k_point_ev": 1.17}, "mean_of_all_stacks": {"electron_barrier_ev": 2.385, "hole_barrier_ev": 2.309, "percent_with_a_gap": 100.0}, "partly_crystallised": false, "strongest_bragg_peak_of_the_cations": 0.186, "mean_atom_of_the_channel_faces": {"bonds_to_insulator_anions": 2.375, "bonds_to_insulator_cations": 0.5, "bonds_along_the_face": 0.0, "share_with_under_four_bonds": 0.0}, "largest_force_left_ev_angstrom": 0.096, "quench_ps": 13.8, "structure_from_learned_potential": {"lattice_angstrom": [[12.219, 0.0, 0.0], [0.0, 12.219, 0.0], [0.0, 0.0, 33.229]], "sites_fractional": [["In", 0.0112, 0.0398, 0.456], ["In", 0.2427, 0.2514, 0.4399], ["In", 0.9978, 0.5505, 0.4711], ["In", 0.2468, 0.7618, 0.4555], ["In", 0.5075, 0.9748, 0.4706], ["In", 0.7851, 0.3094, 0.4591], ["In", 0.4605, 0.4807, 0.4639], ["In", 0.7784, 0.7938, 0.4542], ["As", 0.12, 0.4061, 0.411], ["As", 0.3897, 0.1109, 0.4167], ["As", 0.1279, 0.8976, 0.413], ["As", 0.3748, 0.6289, 0.4148], ["As", 0.6217, 0.3921, 0.4172], ["As", 0.8717, 0.1503, 0.4134], ["As", 0.6253, 0.8862, 0.4121], ["As", 0.8756, 0.6365, 0.4149], ["In", 0.0095, 0.2639, 0.3676], ["In", 0.2587, 0.0049, 0.3662], ["In", 0.007, 0.7586, 0.3687], ["In", 0.2564, 0.506, 0.3656], ["In", 0.5063, 0.2516, 0.3702], ["In", 0.7565, 0.0118, 0.3676], ["In", 0.504, 0.752, 0.3682], ["In", 0.7516, 0.5061, 0.368], ["As", 0.125, 0.125, 0.3217], ["As", 0.375, 0.375, 0.3217], ["As", 0.125, 0.625, 0.3217], ["As", 0.375, 0.875, 0.3217], ["As", 0.625, 0.125, 0.3217], ["As", 0.875, 0.375, 0.3217], ["As", 0.625, 0.625, 0.3217], ["As", 0.875, 0.875, 0.3217], ["In", 0.0, 0.0, 0.2758], ["In", 0.25, 0.25, 0.2758], ["In", 0.0, 0.5, 0.2758], ["In", 0.25, 0.75, 0.2758], ["In", 0.5, 0.0, 0.2758], ["In", 0.75, 0.25, 0.2758], ["In", 0.5, 0.5, 0.2758], ["In", 0.75, 0.75, 0.2758], ["As", 0.125, 0.375, 0.2298], ["As", 0.375, 0.125, 0.2298], ["As", 0.125, 0.875, 0.2298], ["As", 0.375, 0.625, 0.2298], ["As", 0.625, 0.375, 0.2298], ["As", 0.875, 0.125, 0.2298], ["As", 0.625, 0.875, 0.2298], ["As", 0.875, 0.625, 0.2298], ["In", 0.0, 0.25, 0.1839], ["In", 0.25, 0.0, 0.1839], ["In", 0.0, 0.75, 0.1839], ["In", 0.25, 0.5, 0.1839], ["In", 0.5, 0.25, 0.1839], ["In", 0.75, 0.0, 0.1839], ["In", 0.5, 0.75, 0.1839], ["In", 0.75, 0.5, 0.1839], ["As", 0.125, 0.125, 0.1379], ["As", 0.375, 0.375, 0.1379], ["As", 0.125, 0.625, 0.1379], ["As", 0.375, 0.875, 0.1379], ["As", 0.625, 0.125, 0.1379], ["As", 0.875, 0.375, 0.1379], ["As", 0.625, 0.625, 0.1379], ["As", 0.875, 0.875, 0.1379], ["In", 0.001, 0.9975, 0.0896], ["In", 0.2475, 0.252, 0.0943], ["In", 0.9998, 0.5013, 0.0918], ["In", 0.2385, 0.7623, 0.0926], ["In", 0.4987, 0.0044, 0.0924], ["In", 0.7477, 0.2494, 0.0897], ["In", 0.5025, 0.5006, 0.0913], ["In", 0.7536, 0.7461, 0.0921], ["As", 0.1336, 0.3786, 0.0473], ["As", 0.3709, 0.1352, 0.0473], ["As", 0.1223, 0.8727, 0.0374], ["As", 0.3749, 0.6412, 0.052], ["As", 0.6232, 0.3819, 0.0402], ["As", 0.8685, 0.1149, 0.0451], ["As", 0.6331, 0.8814, 0.05], ["As", 0.8917, 0.6377, 0.0441], ["In", 0.9908, 0.2607, 0.0085], ["In", 0.2593, 0.0032, 0.9984], ["In", 0.0271, 0.7267, 0.9837], ["In", 0.2486, 0.5285, 0.0065], ["In", 0.4783, 0.2661, 0.9964], ["In", 0.7598, 0.9726, 0.9923], ["In", 0.4754, 0.7912, 0.0092], ["In", 0.7815, 0.4981, 0.0026], ["Al", 0.4489, 0.576, 0.9349], ["Al", 0.9457, 0.1239, 0.9274], ["O", 0.2788, 0.2579, 0.8049], ["Al", 0.6832, 0.6712, 0.6846], ["Al", 0.0475, 0.312, 0.4995], ["Al", 0.5161, 0.571, 0.7885], ["Al", 0.4581, 0.0268, 0.5732], ["Ga", 0.5955, 0.3332, 0.7895], ["N", 0.6565, 0.3878, 0.8366], ["O", 0.6005, 0.9363, 0.8458], ["O", 0.7723, 0.8128, 0.8066], ["O", 0.7871, 0.7294, 0.6579], ["O", 0.2129, 0.0587, 0.9393], ["O", 0.476, 0.6037, 0.7358], ["N", 0.7965, 0.1124, 0.6587], ["N", 0.759, 0.163, 0.579], ["O", 0.6262, 0.949, 0.6805], ["O", 0.4628, 0.0597, 0.9094], ["O", 0.8118, 0.863, 0.8898], ["Al", 0.9368, 0.3038, 0.8508], ["O", 0.9829, 0.0624, 0.5958], ["Ga", 0.4941, 0.7408, 0.7129], ["N", 0.3215, 0.5424, 0.9041], ["N", 0.9483, 0.5127, 0.6308], ["Al", 0.3407, 0.3941, 0.9278], ["O", 0.0573, 0.5606, 0.7121], ["O", 0.509, 0.2141, 0.7724], ["O", 0.0023, 0.7535, 0.6703], ["Ga", 0.1637, 0.5336, 0.9199], ["O", 0.7143, 0.7083, 0.9481], ["O", 0.1744, 0.0097, 0.8501], ["Al", 0.2315, 0.9968, 0.7999], ["Ga", 0.9615, 0.5712, 0.7563], ["N", 0.4145, 0.8677, 0.7083], ["O", 0.3603, 0.3387, 0.4741], ["O", 0.7029, 0.5256, 0.6805], ["Al", 0.8062, 0.1299, 0.8474], ["O", 0.288, 0.7951, 0.6289], ["O", 0.5619, 0.2459, 0.6282], ["O", 0.1221, 0.3684, 0.7585], ["O", 0.4899, 0.4333, 0.773], ["O", 0.8365, 0.2444, 0.815], ["Ga", 0.8305, 0.2914, 0.5575], ["O", 0.8127, 0.9556, 0.5532], ["Al", 0.8403, 0.0416, 0.5984], ["Al", 0.6937, 0.1642, 0.9306], ["O", 0.1549, 0.4193, 0.6002], ["O", 0.5322, 0.1533, 0.5492], ["Ga", 0.8253, 0.3716, 0.9291], ["Al", 0.6645, 0.9011, 0.7308], ["O", 0.9889, 0.2504, 0.6407], ["O", 0.9383, 0.3825, 0.4758], ["O", 0.8057, 0.5223, 0.9378], ["Al", 0.2716, 0.0912, 0.6935], ["O", 0.3334, 0.9412, 0.5635], ["N", 0.857, 0.6733, 0.7435], ["O", 0.6678, 0.0382, 0.5019], ["O", 0.8256, 0.9177, 0.6273], ["Al", 0.7672, 0.9736, 0.6705], ["O", 0.2315, 0.2123, 0.7187], ["Ga", 0.0659, 0.5128, 0.8273], ["Al", 0.6592, 0.6879, 0.5476], ["Ga", 0.9059, 0.1899, 0.6861], ["Ga", 0.9133, 0.8797, 0.7971], ["Al", 0.8864, 0.5506, 0.5753], ["Ga", 0.0741, 0.1129, 0.6367], ["Al", 0.9317, 0.9132, 0.5265], ["Al", 0.2026, 0.5865, 0.7072], ["Al", 0.8286, 0.7902, 0.9371], ["O", 0.892, 0.1952, 0.8852], ["O", 0.008, 0.0051, 0.9068], ["O", 0.2581, 0.2145, 0.8837], ["Ga", 0.8006, 0.4611, 0.6392], ["O", 0.5268, 0.9307, 0.5385], ["Al", 0.1912, 0.7205, 0.7879], ["Al", 0.1017, 0.7334, 0.8707], ["O", 0.3445, 0.2402, 0.9514], ["Ga", 0.7079, 0.2099, 0.631], ["O", 0.6912, 0.7882, 0.5097], ["O", 0.1627, 0.3952, 0.5167], ["O", 0.0027, 0.8181, 0.8422], ["Al", 0.1994, 0.355, 0.7152], ["O", 0.482, 0.7139, 0.9514], ["Al", 0.1961, 0.2169, 0.9342], ["Al", 0.0437, 0.1299, 0.5534], ["N", 0.9023, 0.0151, 0.831], ["O", 0.1444, 0.8295, 0.9062], ["O", 0.1122, 0.6865, 0.4824], ["N", 0.5761, 0.5246, 0.9146], ["O", 0.4645, 0.1593, 0.8487], ["Ga", 0.0434, 0.0944, 0.8275], ["O", 0.8702, 0.3546, 0.9813], ["O", 0.9172, 0.2626, 0.7321], ["Ga", 0.1434, 0.2289, 0.7738], ["O", 0.7938, 0.6647, 0.5771], ["Al", 0.5546, 0.0533, 0.8663], ["Ga", 0.9032, 0.7859, 0.7086], ["Al", 0.3993, 0.1911, 0.8978], ["N", 0.2251, 0.0709, 0.6402], ["Ga", 0.1335, 0.5082, 0.556], ["O", 0.3505, 0.54, 0.6131], ["Al", 0.9156, 0.5696, 0.9004], ["O", 0.5831, 0.1439, 0.9662], ["O", 0.2364, 0.8601, 0.7823], ["Al", 0.6934, 0.6098, 0.9071], ["Al", 0.4361, 0.4652, 0.7243], ["Al", 0.0267, 0.6159, 0.6629], ["O", 0.0215, 0.0255, 0.5186], ["O", 0.5224, 0.3696, 0.6966], ["N", 0.1132, 0.0763, 0.7766], ["O", 0.1931, 0.3723, 0.9279], ["O", 0.3944, 0.4637, 0.9715], ["Al", 0.0678, 0.0003, 0.7313], ["O", 0.9001, 0.8949, 0.4754], ["Al", 0.6673, 0.1592, 0.532], ["O", 0.7117, 0.3575, 0.7505], ["O", 0.0513, 0.2007, 0.9507], ["Al", 0.7943, 0.7844, 0.6097], ["N", 0.711, 0.3021, 0.517], ["O", 0.816, 0.1064, 0.9502], ["Al", 0.3084, 0.3751, 0.5212], ["Al", 0.4802, 0.2623, 0.5811], ["O", 0.6285, 0.7369, 0.8819], ["O", 0.9872, 0.8117, 0.5554], ["N", 0.6307, 0.9228, 0.9492], ["O", 0.3603, 0.0544, 0.7837], ["N", 0.4896, 0.6954, 0.5666], ["Al", 0.2796, 0.8502, 0.7291], ["O", 0.7529, 0.3318, 0.6639], ["Ga", 0.4564, 0.2442, 0.6687], ["Al", 0.397, 0.1839, 0.8042], ["N", 0.6421, 0.753, 0.7314], ["O", 0.9164, 0.41, 0.8866], ["O", 0.661, 0.5979, 0.7959], ["Al", 0.2563, 0.6629, 0.6128], ["O", 0.3802, 0.8402, 0.4863], ["N", 0.787, 0.4314, 0.5811], ["O", 0.4137, 0.6041, 0.8205], ["N", 0.9083, 0.4593, 0.7973], ["Al", 0.2785, 0.2025, 0.6018], ["Ga", 0.4889, 0.0731, 0.7471], ["O", 0.798, 0.5944, 0.8675], ["O", 0.9356, 0.6987, 0.9277], ["Al", 0.2631, 0.4391, 0.6425], ["O", 0.3442, 0.2954, 0.5626], ["O", 0.2077, 0.4532, 0.8385], ["Al", 0.9358, 0.9183, 0.8734], ["N", 0.9923, 0.5598, 0.537], ["N", 0.2993, 0.469, 0.7043], ["O", 0.1086, 0.1962, 0.4768], ["Ga", 0.7609, 0.4997, 0.8252], ["Al", 0.2041, 0.3065, 0.8468], ["Al", 0.8506, 0.3276, 0.7702], ["Ga", 0.5279, 0.7838, 0.6128], ["O", 0.1765, 0.6067, 0.6537], ["N", 0.1279, 0.5924, 0.9699], ["O", 0.8071, 0.9112, 0.716], ["O", 0.0807, 0.6236, 0.7883], ["O", 0.533, 0.4094, 0.5726], ["Al", 0.4838, 0.9649, 0.6732], ["O", 0.9711, 0.2532, 0.5406], ["O", 0.2052, 0.9681, 0.7138], ["O", 0.6637, 0.8176, 0.5854], ["Al", 0.6674, 0.3935, 0.7009], ["N", 0.068, 0.2496, 0.8343], ["Ga", 0.2741, 0.9362, 0.6153], ["O", 0.8852, 0.865, 0.976], ["Al", 0.0426, 0.3841, 0.6326], ["O", 0.6924, 0.3067, 0.9224], ["O", 0.6837, 0.1197, 0.8777], ["N", 0.4302, 0.1012, 0.6937], ["O", 0.1395, 0.3835, 0.6699], ["O", 0.4136, 0.9404, 0.9831], ["O", 0.2195, 0.6937, 0.8394], ["Al", 0.5981, 0.787, 0.9316], ["O", 0.6074, 0.999, 0.7609], ["O", 0.1549, 0.1812, 0.5779], ["Ga", 0.4109, 0.815, 0.5394], ["Al", 0.1543, 0.9703, 0.9022], ["Al", 0.6973, 0.8382, 0.854], ["O", 0.3824, 0.5022, 0.5233], ["O", 0.9947, 0.8821, 0.7501], ["O", 0.5535, 0.7051, 0.6593], ["Al", 0.6617, 0.429, 0.547], ["Ga", 0.5874, 0.395, 0.8872], ["O", 0.2368, 0.7063, 0.7353], ["O", 0.0153, 0.0747, 0.6895], ["N", 0.0565, 0.5846, 0.8788], ["Al", 0.4438, 0.5391, 0.5699], ["O", 0.3327, 0.303, 0.6413], ["O", 0.4038, 0.1333, 0.6023], ["Al", 0.5163, 0.0123, 0.9558], ["Ga", 0.0752, 0.7056, 0.5378], ["N", 0.1977, 0.6478, 0.5637], ["O", 0.4776, 0.9324, 0.6207], ["Al", 0.7339, 0.7042, 0.7714], ["Al", 0.679, 0.9167, 0.5355], ["O", 0.6397, 0.5574, 0.5261], ["Al", 0.3048, 0.5726, 0.8506], ["O", 0.4498, 0.33, 0.8974]]}, "structure_after_r2scan": {"lattice_angstrom": [[12.219, 0.0, 0.0], [0.0, 12.219, 0.0], [0.0, 0.0, 33.229]], "sites_fractional": [["In", 0.0108, 0.027, 0.456], ["In", 0.239, 0.2399, 0.4393], ["In", 0.9965, 0.5299, 0.4705], ["In", 0.2413, 0.7465, 0.4559], ["In", 0.501, 0.9581, 0.471], ["In", 0.7783, 0.2939, 0.4589], ["In", 0.4575, 0.4692, 0.4662], ["In", 0.7726, 0.7799, 0.4531], ["As", 0.1165, 0.3958, 0.4112], ["As", 0.3877, 0.1012, 0.4174], ["As", 0.1268, 0.8865, 0.4132], ["As", 0.3734, 0.6176, 0.4157], ["As", 0.6178, 0.3856, 0.4177], ["As", 0.8681, 0.1373, 0.4138], ["As", 0.6199, 0.8758, 0.4118], ["As", 0.874, 0.624, 0.4153], ["In", 0.0017, 0.256, 0.368], ["In", 0.2547, 1.0, 0.3666], ["In", 0.0013, 0.7518, 0.3694], ["In", 0.2514, 0.5007, 0.3661], ["In", 0.5019, 0.2466, 0.3707], ["In", 0.7496, 0.0038, 0.3681], ["In", 0.4973, 0.7447, 0.3683], ["In", 0.7469, 0.5009, 0.3684], ["As", 0.125, 0.125, 0.3217], ["As", 0.375, 0.375, 0.3217], ["As", 0.125, 0.625, 0.3217], ["As", 0.375, 0.875, 0.3217], ["As", 0.625, 0.125, 0.3217], ["As", 0.875, 0.375, 0.3217], ["As", 0.625, 0.625, 0.3217], ["As", 0.875, 0.875, 0.3217], ["In", 0.0, 0.0, 0.2758], ["In", 0.25, 0.25, 0.2758], ["In", 0.0, 0.5, 0.2758], ["In", 0.25, 0.75, 0.2758], ["In", 0.5, 0.0, 0.2758], ["In", 0.75, 0.25, 0.2758], ["In", 0.5, 0.5, 0.2758], ["In", 0.75, 0.75, 0.2758], ["As", 0.125, 0.375, 0.2298], ["As", 0.375, 0.125, 0.2298], ["As", 0.125, 0.875, 0.2298], ["As", 0.375, 0.625, 0.2298], ["As", 0.625, 0.375, 0.2298], ["As", 0.875, 0.125, 0.2298], ["As", 0.625, 0.875, 0.2298], ["As", 0.875, 0.625, 0.2298], ["In", 0.0, 0.25, 0.1839], ["In", 0.25, 0.0, 0.1839], ["In", 0.0, 0.75, 0.1839], ["In", 0.25, 0.5, 0.1839], ["In", 0.5, 0.25, 0.1839], ["In", 0.75, 0.0, 0.1839], ["In", 0.5, 0.75, 0.1839], ["In", 0.75, 0.5, 0.1839], ["As", 0.125, 0.125, 0.1379], ["As", 0.375, 0.375, 0.1379], ["As", 0.125, 0.625, 0.1379], ["As", 0.375, 0.875, 0.1379], ["As", 0.625, 0.125, 0.1379], ["As", 0.875, 0.375, 0.1379], ["As", 0.625, 0.625, 0.1379], ["As", 0.875, 0.875, 0.1379], ["In", 0.001, 0.9963, 0.0898], ["In", 0.2496, 0.2494, 0.0939], ["In", 0.0002, 0.4996, 0.0912], ["In", 0.2409, 0.7585, 0.0919], ["In", 0.4993, 0.0027, 0.0924], ["In", 0.7494, 0.2471, 0.0892], ["In", 0.5062, 0.496, 0.091], ["In", 0.7575, 0.7422, 0.0919], ["As", 0.1297, 0.3704, 0.047], ["As", 0.3703, 0.129, 0.0468], ["As", 0.1179, 0.8649, 0.0374], ["As", 0.3745, 0.6317, 0.0517], ["As", 0.6234, 0.3749, 0.039], ["As", 0.8637, 0.1053, 0.0447], ["As", 0.6297, 0.873, 0.0509], ["As", 0.8934, 0.6336, 0.0425], ["In", 0.9891, 0.248, 0.0084], ["In", 0.2568, 0.9937, 0.9993], ["In", 0.0309, 0.7173, 0.9806], ["In", 0.2492, 0.5138, 0.0067], ["In", 0.4771, 0.2565, 0.9951], ["In", 0.7539, 0.9545, 0.9921], ["In", 0.4754, 0.7787, 0.0084], ["In", 0.7826, 0.4898, 0.002], ["Al", 0.4461, 0.5545, 0.9351], ["Al", 0.9406, 0.1024, 0.928], ["O", 0.2738, 0.2327, 0.804], ["Al", 0.6758, 0.6456, 0.6835], ["Al", 0.041, 0.2923, 0.4995], ["Al", 0.5106, 0.5436, 0.7885], ["Al", 0.4518, 0.0036, 0.5733], ["Ga", 0.5902, 0.3073, 0.7893], ["N", 0.6487, 0.3657, 0.8362], ["O", 0.5928, 0.9164, 0.846], ["O", 0.7646, 0.7907, 0.8067], ["O", 0.7795, 0.6996, 0.656], ["O", 0.2072, 0.0405, 0.9393], ["O", 0.471, 0.5774, 0.7358], ["N", 0.7903, 0.0869, 0.6574], ["N", 0.752, 0.1397, 0.5783], ["O", 0.6208, 0.9227, 0.6799], ["O", 0.4565, 0.0404, 0.9103], ["O", 0.8044, 0.8433, 0.8897], ["Al", 0.9308, 0.2793, 0.851], ["O", 0.9758, 0.0386, 0.596], ["Ga", 0.4886, 0.7146, 0.7129], ["N", 0.3175, 0.5189, 0.9048], ["N", 0.942, 0.4885, 0.6302], ["Al", 0.3353, 0.3722, 0.9288], ["O", 0.0492, 0.5367, 0.7122], ["O", 0.5047, 0.1867, 0.7726], ["O", 0.9953, 0.73, 0.6704], ["Ga", 0.1596, 0.5128, 0.9211], ["O", 0.7098, 0.6887, 0.9477], ["O", 0.1692, 0.9861, 0.8508], ["Al", 0.2261, 0.9716, 0.8006], ["Ga", 0.9562, 0.547, 0.7571], ["N", 0.4095, 0.8423, 0.709], ["O", 0.3564, 0.3256, 0.4736], ["O", 0.6961, 0.5, 0.6807], ["Al", 0.8006, 0.1064, 0.8477], ["O", 0.2826, 0.7722, 0.6294], ["O", 0.5549, 0.2219, 0.6276], ["O", 0.1165, 0.343, 0.7576], ["O", 0.4839, 0.4064, 0.7727], ["O", 0.8301, 0.2205, 0.8151], ["Ga", 0.8224, 0.2691, 0.5573], ["O", 0.8055, 0.9354, 0.5521], ["Al", 0.8331, 0.0178, 0.5981], ["Al", 0.6894, 0.1459, 0.9307], ["O", 0.149, 0.3974, 0.5999], ["O", 0.5255, 0.1307, 0.549], ["Ga", 0.8219, 0.354, 0.9296], ["Al", 0.6593, 0.8749, 0.73], ["O", 0.9825, 0.2264, 0.6407], ["O", 0.9333, 0.3633, 0.4754], ["O", 0.8029, 0.5053, 0.9372], ["Al", 0.266, 0.0654, 0.6931], ["O", 0.327, 0.9178, 0.5637], ["N", 0.8547, 0.653, 0.7457], ["O", 0.6597, 0.0164, 0.5011], ["O", 0.818, 0.8921, 0.6262], ["Al", 0.7615, 0.9482, 0.6697], ["O", 0.2254, 0.1863, 0.7179], ["Ga", 0.0598, 0.4892, 0.8285], ["Al", 0.6521, 0.6661, 0.546], ["Ga", 0.8988, 0.1649, 0.6854], ["Ga", 0.9068, 0.8551, 0.7975], ["Al", 0.8803, 0.5276, 0.5744], ["Ga", 0.068, 0.0881, 0.637], ["Al", 0.9254, 0.8948, 0.5252], ["Al", 0.1953, 0.5606, 0.7076], ["Al", 0.8235, 0.7715, 0.9371], ["O", 0.8879, 0.1704, 0.885], ["O", 0.0022, 0.9831, 0.9072], ["O", 0.2519, 0.1997, 0.8843], ["Ga", 0.7937, 0.4372, 0.6387], ["O", 0.5214, 0.9086, 0.5393], ["Al", 0.1871, 0.6948, 0.7887], ["Al", 0.0961, 0.7113, 0.8718], ["O", 0.3384, 0.2203, 0.9518], ["Ga", 0.7012, 0.1859, 0.6303], ["O", 0.683, 0.7672, 0.5082], ["O", 0.1569, 0.3751, 0.5161], ["O", 0.9969, 0.7951, 0.843], ["Al", 0.1941, 0.3289, 0.7145], ["O", 0.4776, 0.6932, 0.9517], ["Al", 0.1901, 0.1992, 0.9349], ["Al", 0.0355, 0.1094, 0.5545], ["N", 0.8967, 0.9915, 0.8309], ["O", 0.1373, 0.8076, 0.908], ["O", 0.1068, 0.6693, 0.4819], ["N", 0.5729, 0.5042, 0.9144], ["O", 0.4579, 0.1388, 0.8494], ["Ga", 0.0376, 0.0703, 0.8277], ["O", 0.8689, 0.3428, 0.9817], ["O", 0.909, 0.2353, 0.7321], ["Ga", 0.1371, 0.2035, 0.7733], ["O", 0.7873, 0.6415, 0.575], ["Al", 0.5482, 0.0331, 0.8672], ["Ga", 0.9001, 0.7626, 0.7099], ["Al", 0.3929, 0.1713, 0.8986], ["N", 0.2187, 0.0463, 0.64], ["Ga", 0.1281, 0.4878, 0.5561], ["O", 0.3428, 0.5175, 0.6136], ["Al", 0.9101, 0.5509, 0.9001], ["O", 0.5788, 0.1272, 0.9662], ["O", 0.2304, 0.8346, 0.7827], ["Al", 0.6889, 0.5904, 0.9063], ["Al", 0.4299, 0.4396, 0.724], ["Al", 0.0192, 0.5921, 0.6629], ["O", 0.0165, 0.0075, 0.5186], ["O", 0.516, 0.3432, 0.6964], ["N", 0.1084, 0.0509, 0.777], ["O", 0.1873, 0.3546, 0.9322], ["O", 0.394, 0.4417, 0.9722], ["Al", 0.0628, 0.9761, 0.7314], ["O", 0.8944, 0.8806, 0.4741], ["Al", 0.6602, 0.1371, 0.5312], ["O", 0.7058, 0.3322, 0.7501], ["O", 0.0455, 0.1815, 0.9509], ["Al", 0.7864, 0.7587, 0.6087], ["N", 0.7038, 0.2807, 0.5166], ["O", 0.8104, 0.0867, 0.9506], ["Al", 0.3025, 0.3555, 0.5212], ["Al", 0.4726, 0.2394, 0.5807], ["O", 0.623, 0.7166, 0.8817], ["O", 0.9789, 0.7912, 0.5537], ["N", 0.6232, 0.9018, 0.9499], ["O", 0.3555, 0.0282, 0.7845], ["N", 0.4833, 0.6727, 0.5663], ["Al", 0.2739, 0.8244, 0.7295], ["O", 0.7467, 0.307, 0.6634], ["Ga", 0.4496, 0.2181, 0.6681], ["Al", 0.3921, 0.1586, 0.8043], ["N", 0.6377, 0.727, 0.7306], ["O", 0.9106, 0.3872, 0.886], ["O", 0.6549, 0.5733, 0.7954], ["Al", 0.2487, 0.6405, 0.6134], ["O", 0.3761, 0.8221, 0.4866], ["N", 0.7793, 0.4095, 0.5807], ["O", 0.4062, 0.5768, 0.8198], ["N", 0.9017, 0.4351, 0.7973], ["Al", 0.2716, 0.1795, 0.6017], ["Ga", 0.4827, 0.0459, 0.7473], ["O", 0.7931, 0.5732, 0.8667], ["O", 0.9311, 0.6813, 0.9266], ["Al", 0.2566, 0.4153, 0.6425], ["O", 0.3372, 0.2716, 0.5615], ["O", 0.2021, 0.4293, 0.8388], ["Al", 0.9298, 0.8962, 0.8737], ["N", 0.9873, 0.5389, 0.5365], ["N", 0.293, 0.4439, 0.7037], ["O", 0.105, 0.1802, 0.4754], ["Ga", 0.7554, 0.4757, 0.825], ["Al", 0.1984, 0.2829, 0.8451], ["Al", 0.8445, 0.3027, 0.7701], ["Ga", 0.5225, 0.7601, 0.6126], ["O", 0.1693, 0.583, 0.6542], ["N", 0.1296, 0.5803, 0.9701], ["O", 0.8015, 0.8855, 0.715], ["O", 0.0769, 0.5977, 0.789], ["O", 0.5253, 0.3873, 0.5725], ["Al", 0.4782, 0.9388, 0.6734], ["O", 0.9639, 0.2321, 0.5402], ["O", 0.1998, 0.9424, 0.7138], ["O", 0.6572, 0.7934, 0.5845], ["Al", 0.6607, 0.3679, 0.7006], ["N", 0.062, 0.226, 0.8333], ["Ga", 0.2679, 0.913, 0.6154], ["O", 0.881, 0.8494, 0.9749], ["Al", 0.0368, 0.3599, 0.6322], ["O", 0.6902, 0.2878, 0.9224], ["O", 0.6782, 0.0988, 0.8783], ["N", 0.4244, 0.0751, 0.6936], ["O", 0.1334, 0.3583, 0.6694], ["O", 0.4087, 0.9266, 0.9845], ["O", 0.2139, 0.6702, 0.8406], ["Al", 0.5923, 0.7664, 0.9313], ["O", 0.6026, 0.9725, 0.7601], ["O", 0.1464, 0.1605, 0.579], ["Ga", 0.4055, 0.7931, 0.5396], ["Al", 0.1487, 0.9492, 0.9032], ["Al", 0.6903, 0.8187, 0.8538], ["O", 0.374, 0.4835, 0.5243], ["O", 0.9891, 0.859, 0.7506], ["O", 0.546, 0.6794, 0.6589], ["Al", 0.6536, 0.4074, 0.5464], ["Ga", 0.5831, 0.374, 0.8874], ["O", 0.2311, 0.6802, 0.7359], ["O", 0.009, 0.0495, 0.6897], ["N", 0.0519, 0.5619, 0.8798], ["Al", 0.436, 0.5182, 0.5707], ["O", 0.3266, 0.279, 0.6406], ["O", 0.3963, 0.11, 0.6019], ["Al", 0.5116, 0.9954, 0.9565], ["Ga", 0.0684, 0.6852, 0.5374], ["N", 0.1899, 0.6281, 0.5642], ["O", 0.4724, 0.909, 0.6208], ["Al", 0.7279, 0.6804, 0.7715], ["Al", 0.6726, 0.8945, 0.5347], ["O", 0.6308, 0.535, 0.5245], ["Al", 0.2995, 0.5482, 0.8512], ["O", 0.4473, 0.3084, 0.8992]]}, "definitions": "The barrier for holes is the channel's valence edge less the insulator's, and that for electrons is the insulator's conduction edge less the channel's. By our own rule, the glass's valence edge passes over one filled level for every 20 anions, which in oxides usually puts it 0.2 to 0.7 eV under the highest, and with nitrogen can put it further. Its conduction edge passes over up to as many empty levels that are spread over fewer than ten atoms.", "run_times": ["r²SCAN and HSE06 on the channel's crystal in our DFT code (8 atoms): 52 s on 16 vCPUs (AMD EPYC).", "melt, quench and vibrations of the glass with PET-MAD, 6 runs (125 atoms): 2,751 to 3,594 s each on 4 vCPUs (AMD EPYC).", "r²SCAN relaxation of the glass in our DFT code, 6 runs (125 atoms): 115 to 671 s each on 16 vCPUs (AMD EPYC, Intel Xeon).", "levels of the glass in our DFT code, once with HSE06 and twice with dielectric-dependent PBE0, 6 runs (125 atoms): 242 to 431 s each on 16 vCPUs (AMD EPYC, Intel Xeon).", "melt and quench of the insulator on the channel with PET-MAD, 10 runs (288 atoms): 669 to 1,565 s each on 16 vCPUs (AMD EPYC, Intel Xeon).", "r²SCAN relaxation of the stack in our DFT code, 10 runs (288 atoms): 308 to 745 s each on 16 vCPUs (AMD EPYC, Intel Xeon)."]}